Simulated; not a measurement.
{"formula": "C12H13BF2O4", "space_group": "P-1", "property": "electric field gradients and quadrupole couplings", "method": {"name": "r²SCAN+rVV10", "program": "dft", "known_error": "In our tests on 74 crystals, 83 quadrupole couplings of various elements lay typically 10% from the measured ones, and within 25% four times in five, though small ones can be far off."}, "notes": ["The gradients are for atoms at rest. Vzz is the tensor's principal value of largest size. A coupling is the size of eQVzz/h, for the isotope's tabulated quadrupole moment Q (Stone, IAEA, INDC(NDS)-0833, 2021). A site's number counts its element's sites in the structure's order.", "Our tests had no ²H. Where water or a CH₃, NH₃ or NH₄ group turns, a measured coupling is an average, and can be far smaller.", "The remaining notes are on the crystal's structure and ground state.", "In a crystal of molecules, the gap in r²SCAN+rVV10 was typically 35 to 45% narrower than by G₀W₀ in our tests."], "values": {"sites": {"C1": {"Vzz_1e21_V_per_m2": 1.9, "asymmetry": 0.31}, "C2": {"Vzz_1e21_V_per_m2": -3.7, "asymmetry": 0.14}, "C3": {"Vzz_1e21_V_per_m2": 3.3, "asymmetry": 0.07}, "C4": {"Vzz_1e21_V_per_m2": 5.67, "asymmetry": 0.06}, "C5": {"Vzz_1e21_V_per_m2": 2.2, "asymmetry": 0.33}, "C6": {"Vzz_1e21_V_per_m2": 0.95, "asymmetry": 0.38}, "C7": {"Vzz_1e21_V_per_m2": 4.77, "asymmetry": 0.11}, "C8": {"Vzz_1e21_V_per_m2": 1.59, "asymmetry": 0.75}, "C9": {"Vzz_1e21_V_per_m2": 3.2, "asymmetry": 0.12}, "C10": {"Vzz_1e21_V_per_m2": -3.26, "asymmetry": 0.51}, "C11": {"Vzz_1e21_V_per_m2": 0.57, "asymmetry": 0.63}, "C12": {"Vzz_1e21_V_per_m2": -3.99, "asymmetry": 0.69}, "H1": {"Vzz_1e21_V_per_m2": 2.73, "asymmetry": 0.08, "isotope": "2H", "quadrupole_coupling_size_MHz": 0.189, "highest_NQR_line_MHz": 0.145}, "H2": {"Vzz_1e21_V_per_m2": 2.97, "asymmetry": 0.1, "isotope": "2H", "quadrupole_coupling_size_MHz": 0.205, "highest_NQR_line_MHz": 0.159}, "H3": {"Vzz_1e21_V_per_m2": 2.91, "asymmetry": 0.08, "isotope": "2H", "quadrupole_coupling_size_MHz": 0.201, "highest_NQR_line_MHz": 0.155}, "H4": {"Vzz_1e21_V_per_m2": 2.8, "asymmetry": 0.02, "isotope": "2H", "quadrupole_coupling_size_MHz": 0.194, "highest_NQR_line_MHz": 0.146}, "H5": {"Vzz_1e21_V_per_m2": 2.7, "asymmetry": 0.08, "isotope": "2H", "quadrupole_coupling_size_MHz": 0.186, "highest_NQR_line_MHz": 0.144}, "H6": {"Vzz_1e21_V_per_m2": 2.67, "asymmetry": 0.08, "isotope": "2H", "quadrupole_coupling_size_MHz": 0.185, "highest_NQR_line_MHz": 0.142}, "H7": {"Vzz_1e21_V_per_m2": 2.85, "asymmetry": 0.07, "isotope": "2H", "quadrupole_coupling_size_MHz": 0.197, "highest_NQR_line_MHz": 0.152}, "H8": {"Vzz_1e21_V_per_m2": 2.76, "asymmetry": 0.03, "isotope": "2H", "quadrupole_coupling_size_MHz": 0.191, "highest_NQR_line_MHz": 0.145}, "H9": {"Vzz_1e21_V_per_m2": 2.78, "asymmetry": 0.1, "isotope": "2H", "quadrupole_coupling_size_MHz": 0.192, "highest_NQR_line_MHz": 0.149}, "H10": {"Vzz_1e21_V_per_m2": 3.05, "asymmetry": 0.13, "isotope": "2H", "quadrupole_coupling_size_MHz": 0.211, "highest_NQR_line_MHz": 0.165}, "H11": {"Vzz_1e21_V_per_m2": 2.72, "asymmetry": 0.08, "isotope": "2H", "quadrupole_coupling_size_MHz": 0.188, "highest_NQR_line_MHz": 0.145}, "H12": {"Vzz_1e21_V_per_m2": 2.8, "asymmetry": 0.03, "isotope": "2H", "quadrupole_coupling_size_MHz": 0.194, "highest_NQR_line_MHz": 0.147}, "H13": {"Vzz_1e21_V_per_m2": 2.9, "asymmetry": 0.05, "isotope": "2H", "quadrupole_coupling_size_MHz": 0.2, "highest_NQR_line_MHz": 0.152}, "B": {"Vzz_1e21_V_per_m2": 0.53, "asymmetry": 0.08, "Vzz_axis": "at 81° to its shortest bond (to F)", "isotope": "11B", "quadrupole_coupling_size_MHz": 0.524, "highest_NQR_line_MHz": 0.262}, "O1": {"Vzz_1e21_V_per_m2": 16.9, "asymmetry": 0.57, "isotope": "17O", "quadrupole_coupling_size_MHz": 10.4, "highest_NQR_line_MHz": 2.96}, "O2": {"Vzz_1e21_V_per_m2": 12.8, "asymmetry": 0.19, "isotope": "17O", "quadrupole_coupling_size_MHz": 7.89, "highest_NQR_line_MHz": 2.35}, "O3": {"Vzz_1e21_V_per_m2": 13.7, "asymmetry": 0.13, "isotope": "17O", "quadrupole_coupling_size_MHz": 8.46, "highest_NQR_line_MHz": 2.53}, "O4": {"Vzz_1e21_V_per_m2": 15.3, "asymmetry": 0.35, "isotope": "17O", "quadrupole_coupling_size_MHz": 9.45, "highest_NQR_line_MHz": 2.77}, "F1": {"Vzz_1e21_V_per_m2": 14.5, "asymmetry": 0.06}, "F2": {"Vzz_1e21_V_per_m2": 14.4, "asymmetry": 0.06}}}, "structure": {"cell": {"a": 6.678, "b": 8.466, "c": 11.406, "alpha": 82.01, "beta": 80.63, "gamma": 65.34}, "sites": [["C", "2i", -0.0044, 0.2271, 0.093], ["C", "2i", 0.0203, 0.3432, 0.1597], ["C", "2i", 0.1417, 0.1682, 0.9923], ["C", "2i", 0.2121, 0.1871, 0.4825], ["C", "2i", 0.1907, 0.4012, 0.123], ["C", "2i", 0.2527, 0.3236, 0.5336], ["C", "2i", 0.282, 0.656, 0.6969], ["C", "2i", 0.315, 0.2225, 0.9554], ["C", "2i", 0.3354, 0.341, 0.0226], ["C", "2i", 0.3682, 0.0206, 0.3129], ["C", "2i", 0.4707, 0.0349, 0.784], ["C", "2i", 0.4724, 0.1584, 0.8509], ["H", "2i", 0.0454, 0.2356, 0.4568], ["H", "2i", 0.137, 0.8166, 0.8807], ["H", "2i", 0.1166, 0.0812, 0.9408], ["H", "2i", 0.1458, 0.3577, 0.6173], ["H", "2i", 0.2416, 0.0695, 0.5425], ["H", "2i", 0.2116, 0.798, 0.6806], ["H", "2i", 0.2049, 0.4931, 0.1753], ["H", "2i", 0.2168, 0.4404, 0.4724], ["H", "2i", 0.3607, 0.5955, 0.614], ["H", "2i", 0.3478, -0.0188, 0.8031], ["H", "2i", 0.4049, 0.6141, 0.7599], ["H", "2i", 0.4247, 0.2761, 0.5517], ["H", "2i", 0.4691, 0.3836, -0.0056], ["B", "2i", 0.2148, 0.8163, 0.2841], ["O", "2i", 0.1106, 0.5955, 0.7398], ["O", "2i", 0.216, 0.9621, 0.3451], ["O", "2i", 0.3769, 0.7764, 0.1766], ["O", "2i", 0.3712, 0.1384, 0.375], ["F", "2i", 0.0046, 0.8678, 0.2524], ["F", "2i", 0.2671, 0.6707, 0.3643]], "relaxed_in": "r²SCAN+rVV10", "starting_structure": "a measured one from the Crystallography Open Database"}, "ground_state": {"method": "r²SCAN+rVV10", "program": "dft", "energy_above_hull_meV_per_atom": 172, "magnetic_order": "none"}, "notes_on_the_results": {"notes": ["By Löwdin's projections, B's p orbital along the axis of Vzz holds 0.55 electrons, and the two across it 0.53 each on average. These counts move charge from anions to cations, so they compare only between sites with like neighbours, and to about 0.03 electron. In our tests an imbalance of under 0.2 electron followed the gradient poorly.", "The remaining notes are on the crystal's structure and ground state.", "Its volume ends 9% smaller than in the measured structure from which it began. The calculation leaves out thermal and zero-point expansion."]}, "run_times": {"this_property": ["r²SCAN+rVV10 single point with electric field gradients (64 atoms, 80 k-points): 22 s on 16 vCPUs (AMD EPYC).", "r²SCAN+rVV10 single point (64 atoms, 80 k-points): 42 s on 16 vCPUs (AMD EPYC).", "Together these used 17 vCPU-minutes."]}}